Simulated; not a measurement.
{"formula": "YbSi2", "space_group": "P6/mmm", "property": "electric field gradients and quadrupole couplings", "method": {"name": "r²SCAN", "program": "dft", "known_error": "In our tests on 74 crystals, 83 quadrupole couplings of various elements lay typically 10% from the measured ones, and within 25% four times in five, though small ones can be far off."}, "notes": ["The gradients are for atoms at rest. Vzz is the tensor's principal value of largest size.", "Spin–orbit coupling is left out, which can move the gradients at and beside Yb. In our tests it moved some heavy elements' by next to nothing, and Bi's in Bi₂Se₃ by over half.", "The remaining notes are on the crystal's structure and ground state.", "A real form can lie above another if it is made at high pressure or temperature. DFT can also misrank two forms, as r²SCAN puts rutile above anatase, and hcp Co above bcc.", "r²SCAN binds trivalent Yb too weakly, by about 0.6 eV for each Yb atom beyond its usual error, and divalent YbCl₂ by 0.4, in our tests against measurement. It also puts Yb's filled 4f levels too high, which narrows the gap of a compound of divalent Yb or closes it."], "caution": "The crystal's structure or ground state is in some doubt; see the notes after the results.", "structure": {"cell": {"a": 4.009, "c": 3.936}, "sites": [["Yb", "1a", 0, 0, 0], ["Si", "2d", "1/3", "2/3", 0.5]], "relaxed_in": "r²SCAN", "starting_structure": "a calculated one from the Materials Project"}, "values": {"sites": {"Yb": {"Vzz_1e21_V_per_m2": null}, "Si": {"Vzz_1e21_V_per_m2": -1.94, "asymmetry": 0.0, "Vzz_axis": "along c"}}}, "ground_state": {"method": "r²SCAN", "program": "dft", "energy_above_hull_meV_per_atom": 28, "magnetic_order": "none"}, "notes_on_the_results": {"notes": ["In 10²¹ V/m², Vzz comes out as +1.48 (asymmetry 0.00) at Yb. That isn't given as a value, since the f shell may be partly filled, and this calculation can't be relied on for which of its orbitals are filled.", "By Löwdin's projections, Si's p orbital along the axis of Vzz holds 1.08 electrons, and the two across it 0.89 each on average. These counts move charge from anions to cations, so they compare only between sites with like neighbours, and to about 0.03 electron. In our tests an imbalance of under 0.2 electron followed the gradient poorly.", "The remaining notes are on the crystal's structure and ground state.", "The crystal lies 28 meV per atom above another structure of this formula, one from the Materials Project in space group I4_1/amd."]}, "run_times": {"this_property": ["r²SCAN single point with electric field gradients (3 atoms, 28×28×28 k-mesh): 15 s on 16 vCPUs (AMD EPYC).", "r²SCAN single point with electric field gradients (3 atoms, 8,400 k-points): 26 s on 4 vCPUs (AMD EPYC).", "r²SCAN single point (3 atoms, 17×17×17 k-mesh): 22 s on 4 vCPUs (AMD EPYC).", "Together these used 7.2 vCPU-minutes."]}}